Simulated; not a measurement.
{"formula": "B4C", "space_group": "Cm", "property": "sound speeds, the Debye temperature, and rough estimates of the thermal conductivity", "method": {"name": "Christoffel's equation for sound, starting from the crystal as relaxed in LAK", "program": "VASP 6.6.1", "run_in": "LAK", "by_quantity": ["Debye temperature, longitudinal speed of sound, transverse speed of sound: LAK, from the elastic constants"], "in_general": "The elastic constants, from strained cells in the ground state's own method, give the speeds and the Debye temperature. Cahill's model gives the conductivity of a glass, and Slack's formula a rough one for the crystal, with no scattering calculated and the anharmonicity guessed from Poisson's ratio. In our test on 51 measured crystals, with r²SCAN's elastic constants, Slack's was typically off by a factor of 2.6, either way. The ground state's own program gives the stresses. Our own scripts fit the elastic constants to them, and apply the published formulas.", "caveats": ["Real boron carbide has mostly B₁₁C icosahedra and C–B–C chains, and is rhombohedral because the C takes different places in different icosahedra. In this ordered monoclinic model it always takes the same."]}, "structure": {"cell": {"a": 8.784, "b": 5.616, "c": 5.071, "beta": 118.9}, "sites": [["B", "2a", 0, 0, 0], ["B", "2a", 0.1857, 0, 0.6555], ["B", "2a", 0.3838, 0, 0.6306], ["B", "2a", 0.6941, 0, 0.8093], ["B", "4b", 0.0251, 0.1623, 0.3231], ["B", "4b", 0.133, 0.2562, 0.1187], ["B", "4b", 0.2511, 0.2541, 0.5136], ["B", "4b", 0.3568, 0.1608, 0.3045], ["C", "2a", 0.1964, 0, 0.9938], ["C", "2a", 0.5736, 0, 0.9236], ["C", "2a", 0.8167, 0, 0.7009]], "relaxed_in": "LAK", "starting_structure": "a calculated one from the Materials Project"}, "values": {"longitudinal_sound_speed_of_a_polycrystal_in_km/s": 14.62, "shear_sound_speed_of_a_polycrystal_in_km/s": 9.37, "Debye_mean_of_the_sound_speeds_in_km/s": 10.26, "highest_sound_speed_in_any_direction_in_km/s": 15.53, "lowest_sound_speed_in_any_direction_in_km/s": 8.35, "acoustic_impedance_of_a_polycrystal_in_MRayl": 36.7, "Debye_temperature_from_the_elastic_constants_in_K": 1574, "least_lattice_thermal_conductivity_at_300_K_by_Cahill's_model_in_W/(m_K)": 1.84, "lattice_thermal_conductivity_at_300_K_by_Slack's_formula_in_W/(m_K)": 123.8}, "notes_on_the_results": {"notes": ["Sound, from the elastic constants by VASP's LAK: in a polycrystal 14.62 km/s lengthwise and 9.37 in shear, from a bulk modulus of 243 GPa, a shear modulus of 221 GPa and a density of 2.51 g/cm³. Its acoustic impedance is 36.7 MRayl.", "The three waves' speeds in km/s are 14.61, 9.12 and 8.98 along a; 15.19, 10.03 and 8.35 along b; 14.36, 10.21 and 8.67 along c. Over all directions they range from 8.35 to 15.53.", "Debye temperature: 1574 K, from a mean speed of 10.26 km/s, which is over the single crystal's directions and weights the slowest waves most.", "Cahill's model gives 1.84 W/(m K) at 300 K for the conductivity that its lattice would have as a glass, which is roughly the least that it could have.", "Slack's formula gives 120 W/(m K) at 300 K, for 15 atoms in the primitive cell and a Grüneisen parameter of 1.12, which is only guessed from Poisson's ratio, 0.15. No scattering of phonons was calculated."]}, "run_times": {"this_calculation": ["The learned potential PET-OMat, finite-difference Hessian to precondition DFT's relaxation, 9 runs (15 atoms): 11 to 14 s each on 4 vCPUs (AMD EPYC), summing to 1.9 min.", "VASP, LAK relaxation in a fixed cell for the elastic constants, 9 runs (15 atoms, 150 k-points): from 78 s (3 steps) to 3.8 min (4 steps) on 16 vCPUs, summing to 20 min.", "Together these used 5.3 vCPU-hours."]}}